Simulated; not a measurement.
{"formula": "Y3Mg2C", "space_group": "Cmmm", "property": "orbital make-up of the electronic states", "method": {"name": "r²SCAN, with Löwdin's projections of the states", "program": "our DFT code", "known_error": "In our tests on 61 crystals, our DFT code and VASP agreed within 0.05 eV on a centre and 1 point on a share nine times in ten, but another choice of orbitals often changes a share by 10 to 60% of itself, and typically moves a centre by 0.1 eV, or by 0.3 for an early metal's d and 0.7 for a metal's p."}, "notes": ["Our DFT code projects the states on free atoms' orbitals, made orthogonal by Löwdin's method, and our own script averages over energy, so counts and shares are approximate.", "A shell's centre is the mean energy of the middle 80% of its filled states, over all its element's atoms, and its marks are the means around their 10% and 90% points. Its count includes its share of the bonds, so a formally empty shell has one too.", "Energies are from the Fermi level, and states are counted down to −17 eV. A shell may have gaps between its marks, so its centre is a mean and needn't be a level. Weight in a distant band can pull a mark far out, and the centre too.", "Densities of states are of both spins, and are converged to about 5%, except beside narrow peaks and in dips. Those at the Fermi level are averaged over about 0.1 eV, so beside a steep edge they take in its tail.", "The rest of the states lies in shells that aren't named, such as most elements' outer s, or in no orbital, as between the atoms. Most metals' empty p shells aren't projected on, so their neighbours' counts and shares take in part of that weight.", "The d shell of Y is wide enough to take in part of the neighbours' states, so its weight in the filled states and at the Fermi level can be too high.", "The remaining notes are on the crystal's structure and ground state.", "r²SCAN can give a metal moments that are too large, or that the real one lacks, and can choose the wrong order."], "structure": {"cell": {"a": 5.099, "b": 16.498, "c": 3.549}, "sites": [["Y", "2a", 0, 0, 0], ["Y", "4j", 0, 0.3965, 0.5], ["Mg", "4i", 0, 0.2024, 0], ["C", "2b", 0.5, 0, 0]], "relaxed_in": "r²SCAN", "starting_structure": "a calculated one from the Alexandria database"}, "values": {"filled_shells": {"Y 4d": {"electrons_per_atom": 2.1, "centre_eV": -1.45, "lower_mark_eV": null, "upper_mark_eV": -0.2}, "C 2p": {"electrons_per_atom": 3.4, "centre_eV": -1.98, "lower_mark_eV": -3.1, "upper_mark_eV": -1.0}}, "states_at_the_fermi_level_per_eV_per_atom": 0.63, "mean_states_per_eV_per_atom_in_ranges_from_the_fermi_level": {"−1.5 to 0 eV": 0.69, "−0.3 to 0 eV": 0.9, "0 to 0.3 eV": 0.53, "0 to 1.5 eV": 0.61}, "shares_at_the_fermi_level_percent": {"Y 4d": 65, "C 2p": 3, "the rest": 33}, "states_at_the_fermi_level_per_eV_per_atom_of_its_element": {"Y 4d": 0.81, "C 2p": 0.1}}, "ground_state": {"method": "r²SCAN", "program": "our DFT code", "energy_above_hull_meV_per_atom": 45, "magnetic_order": "ferromagnetic"}, "notes_on_the_results": {"notes": ["Part of Y 4d lies far down, among the s bands, which pull its lower mark down to −4.8 eV, so that isn't given as a value.", "Within 1.5 eV of the Fermi level the density of states, per eV and atom and averaged over about 0.1 eV, is highest (1.06) at −0.30 eV. It stays above half of that from −0.83 to +0.08 eV. Within 1.5 eV of the Fermi level it is lowest (0.37) at −1.05 eV."]}, "run_times": {"this_property": ["Our DFT code, r²SCAN single point with density of states (6 atoms, 490 k-points, 3,724-point k-mesh for the density of states, spin-polarised): 43 s on 16 vCPUs (AMD EPYC)."]}}